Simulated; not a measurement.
{"material": "amorphous Zr₁O₁.₂₂N₀.₅₂ on Si₃Ge", "family": "amorphous insulators on silicon, germanium and other cubic channels", "design": {"channel": "Si3Ge", "host": "Zr", "guest": null, "share": 0.2, "nitrogen": 0.3}, "what": "one periodic stack of amorphous Zr₁O₁.₂₂N₀.₅₂ and Si₃Ge(001), with two interfaces", "formula": "Zr42Ge24N26O61Si64", "method": "A stack is periodic, with two abrupt interfaces on Si₃Ge(001), and has no native oxide, interlayer, hydrogen or fixed charge. The insulator has just enough extra anions to take the electrons of the faces' cut bonds. The channel is an unstrained, ordered cell of eight atoms, and not a random alloy. The insulator was melted and quenched between the faces by the learned potential PET-MAD, with every mass set to 25 u, under restraints that keep the channel whole, its back bonds free of anions, the anions apart and the film unpolarised. Then r²SCAN relaxed it for up to about eight steps at one k-point, with the channel's inner planes held, and lined up the two sides by the potentials at their atoms. The insulator's edges are medians over 6 cells of the glass alone, which PET-MAD quenched and r²SCAN relaxed. They are from PBE0 with 1/ε∞ of exact exchange, in one snapshot of PET-MAD's zero-point and 300 K vibrations. The channel's edges are HSE06's at r²SCAN's lattice, with the valence edge raised as spin–orbit coupling raises r²SCAN's. The code is our DFT code, but for the channel's lattice and spin–orbit shift and the glass's ε∞, which are VASP's.", "check_against_measurements": {"summary": "This method failed its check, against internal photoemission from one group on 12 channels and photoemission from seven groups on silicon. Between channels, a change in the insulator's conduction edge over the channel's valence edge was 0.68 eV off (root mean square), where 0.5 was allowed and predicting no change gives 0.70. A change of insulator was 0.69 eV off for electrons, against 0.64, and 0.87 for holes, against 0.92. Without silica, both were about twice as far off as predicting no change. Against internal photoemission, the conduction edges of insulators other than silica lay 0.5 eV too low on silicon, on average, and 0.5 eV too high on germanium. Barriers for holes were 0.7 eV too high on average, and Al₂O₃'s and HfO₂'s on silicon 0.9 to 2.3 eV too high. Nine of the alloy channels weren't compared, SiGe among them. The channel's gap, which the barrier for electrons subtracts, is unchecked, as are the density, the permittivity and the bonds.", "properties": {}}, "caveats": ["The potential feels no long-range field, and it sets where the ions near the interface end up, and so the interface's dipole. Melting eight pairs again in r²SCAN moved their mean barriers by up to 0.7 eV, and the standard errors leave that out.", "A stack has a gap if r²SCAN gives it over 0.3 eV at its one k-point. The others are averaged in, and the mean is unsound if they are the majority.", "By our own rule, a cell is partly crystallised if its cations' strongest Bragg peak is over half a perfect crystal's. Glassy ones have 0.15 to 0.4 of it, and some lie between.", "The hybrid's gaps of these glasses can miss those of real films by about 2 eV either way. Silica's is 9.9 eV against a measured 8.9 (Afanas'ev and Stesmans, 2000)."], "against_photoemission": "This very pair wasn't compared. In the check's ZrO₂ on Si, the insulator's conduction edge over the channel's valence edge is 0.57 eV below the median of 3 series of measurements (whose values span 1.0 eV), and the barrier for holes is 0.30 eV above the median of 3 series of measurements (whose values span 0.6 eV). Nitrogen moves the valence edge, and this design may miss by another amount.", "this_stack": {"electron_barrier_ev": null, "hole_barrier_ev": null, "r2scan_gap_at_one_k_point_ev": 0.514}, "mean_of_all_stacks": {"electron_barrier_ev": null, "hole_barrier_ev": null, "percent_with_a_gap": 80.0}, "partly_crystallised": false, "strongest_bragg_peak_of_the_cations": 0.374, "mean_atom_of_the_channel_faces": {"bonds_to_insulator_anions": 1.938, "bonds_to_insulator_cations": 0.062, "bonds_along_the_face": 0.0, "share_with_under_four_bonds": 0.062}, "largest_force_left_ev_angstrom": 0.446, "quench_ps": 13.8, "structure_from_learned_potential": {"lattice_angstrom": [[10.99, 0.0, 0.0], [0.0, 10.99, 0.0], [0.0, 0.0, 30.174]], "sites_fractional": [["Si", 0.0079, 0.051, 0.4599], ["Si", 0.2407, 0.2238, 0.4673], ["Si", 0.0031, 0.5249, 0.4518], ["Si", 0.207, 0.7198, 0.4641], ["Si", 0.5158, 0.0044, 0.4554], ["Si", 0.8114, 0.3043, 0.4626], ["Si", 0.527, 0.5141, 0.4562], ["Si", 0.7243, 0.7262, 0.4494], ["Ge", 0.1376, 0.378, 0.4177], ["Si", 0.3758, 0.1253, 0.4151], ["Ge", 0.1186, 0.8807, 0.4173], ["Si", 0.3675, 0.6241, 0.4175], ["Ge", 0.6362, 0.3696, 0.4139], ["Si", 0.8832, 0.1516, 0.4104], ["Ge", 0.6187, 0.8723, 0.4072], ["Si", 0.8757, 0.6328, 0.4049], ["Si", 0.0113, 0.2615, 0.3649], ["Ge", 0.2514, 0.0018, 0.3672], ["Si", 0.003, 0.7581, 0.3642], ["Ge", 0.2546, 0.5006, 0.3665], ["Si", 0.5004, 0.2486, 0.3673], ["Ge", 0.7554, 0.0071, 0.3662], ["Si", 0.4905, 0.7444, 0.3654], ["Ge", 0.7498, 0.499, 0.3631], ["Si", 0.1236, 0.1264, 0.3187], ["Si", 0.3764, 0.3736, 0.3187], ["Si", 0.1236, 0.6264, 0.3187], ["Si", 0.3764, 0.8736, 0.3187], ["Si", 0.6236, 0.1264, 0.3187], ["Si", 0.8764, 0.3736, 0.3187], ["Si", 0.6236, 0.6264, 0.3187], ["Si", 0.8764, 0.8736, 0.3187], ["Si", 0.9986, 0.0014, 0.2742], ["Si", 0.2514, 0.2486, 0.2742], ["Si", 0.9986, 0.5014, 0.2742], ["Si", 0.2514, 0.7486, 0.2742], ["Si", 0.4986, 0.0014, 0.2742], ["Si", 0.7514, 0.2486, 0.2742], ["Si", 0.4986, 0.5014, 0.2742], ["Si", 0.7514, 0.7486, 0.2742], ["Ge", 0.1236, 0.3736, 0.2286], ["Si", 0.3764, 0.1264, 0.2286], ["Ge", 0.1236, 0.8736, 0.2286], ["Si", 0.3764, 0.6264, 0.2286], ["Ge", 0.6236, 0.3736, 0.2286], ["Si", 0.8764, 0.1264, 0.2286], ["Ge", 0.6236, 0.8736, 0.2286], ["Si", 0.8764, 0.6264, 0.2286], ["Si", 0.9986, 0.2486, 0.1821], ["Ge", 0.2514, 0.0014, 0.1821], ["Si", 0.9986, 0.7486, 0.1821], ["Ge", 0.2514, 0.5014, 0.1821], ["Si", 0.4986, 0.2486, 0.1821], ["Ge", 0.7514, 0.0014, 0.1821], ["Si", 0.4986, 0.7486, 0.1821], ["Ge", 0.7514, 0.5014, 0.1821], ["Si", 0.1236, 0.1264, 0.1366], ["Si", 0.3764, 0.3736, 0.1366], ["Si", 0.1236, 0.6264, 0.1366], ["Si", 0.3764, 0.8736, 0.1366], ["Si", 0.6236, 0.1264, 0.1366], ["Si", 0.8764, 0.3736, 0.1366], ["Si", 0.6236, 0.6264, 0.1366], ["Si", 0.8764, 0.8736, 0.1366], ["Si", 0.9997, 0.0028, 0.0899], ["Si", 0.2468, 0.2496, 0.0904], ["Si", 0.9987, 0.502, 0.0891], ["Si", 0.2512, 0.7477, 0.0905], ["Si", 0.4985, 0.0009, 0.0915], ["Si", 0.7551, 0.2427, 0.0935], ["Si", 0.5006, 0.5024, 0.0923], ["Si", 0.7489, 0.7474, 0.0913], ["Ge", 0.1208, 0.372, 0.0414], ["Si", 0.3634, 0.1142, 0.0466], ["Ge", 0.1253, 0.8743, 0.0444], ["Si", 0.3844, 0.6296, 0.045], ["Ge", 0.6176, 0.3577, 0.052], ["Si", 0.876, 0.1304, 0.0434], ["Ge", 0.6179, 0.8684, 0.0459], ["Si", 0.8688, 0.6258, 0.0436], ["Si", 0.9706, 0.273, 0.9932], ["Ge", 0.2538, 0.9906, 0.9896], ["Si", 0.975, 0.7732, 0.0001], ["Ge", 0.2855, 0.4785, 0.9996], ["Si", 0.4768, 0.2526, 0.0052], ["Ge", 0.7587, 0.9815, 0.9994], ["Si", 0.4792, 0.7732, 0.9944], ["Ge", 0.7532, 0.4644, 0.003], ["N", 0.1718, 0.0327, 0.8637], ["O", 0.6968, 0.0089, 0.9469], ["Zr", 0.2818, 0.5711, 0.8862], ["O", 0.5172, 0.8822, 0.6183], ["Zr", 0.4289, 0.7364, 0.6547], ["Zr", 0.7823, 0.7035, 0.8196], ["N", 0.1092, 0.5702, 0.8585], ["O", 0.0007, 0.3032, 0.6013], ["N", 0.0926, 0.7081, 0.7247], ["O", 0.2556, 0.7742, 0.5125], ["Zr", 0.851, 0.4567, 0.7385], ["Zr", 0.3103, 0.9023, 0.8414], ["N", 0.9766, 0.3772, 0.6868], ["Zr", 0.7892, 0.235, 0.8239], ["Zr", 0.5114, 0.6861, 0.7666], ["O", 0.7231, 0.5587, 0.5568], ["Zr", 0.0903, 0.6732, 0.7909], ["Zr", 0.0659, 0.1755, 0.8883], ["O", 0.6866, 0.1124, 0.8537], ["Zr", 0.9896, 0.6823, 0.8913], ["O", 0.8635, 0.6159, 0.7015], ["Zr", 0.3998, 0.1931, 0.5726], ["Zr", 0.1518, 0.6814, 0.5659], ["N", 0.0678, 0.0297, 0.591], ["N", 0.4, 0.369, 0.9798], ["Zr", 0.5814, 0.0793, 0.9025], ["O", 0.3257, 0.0262, 0.5776], ["N", 0.7866, 0.2539, 0.5159], ["O", 0.6589, 0.4734, 0.9519], ["Zr", 0.4018, 0.8565, 0.5551], ["Zr", 0.912, 0.9216, 0.6104], ["O", 0.4754, 0.9409, 0.8835], ["O", 0.7262, 0.9068, 0.5723], ["Zr", 0.3229, 0.2083, 0.8279], ["N", 0.179, 0.8502, 0.7942], ["O", 0.7593, 0.9317, 0.6641], ["O", 0.7199, 0.3655, 0.6108], ["Zr", 0.5742, 0.4582, 0.6485], ["O", 0.9379, 0.1091, 0.8462], ["O", 0.3969, 0.6271, 0.7144], ["N", 0.9217, 0.0069, 0.5048], ["Zr", 0.0307, 0.9602, 0.8202], ["N", 0.9909, 0.7844, 0.5641], ["Zr", 0.2055, 0.9597, 0.6287], ["O", 0.3616, 0.0502, 0.7986], ["O", 0.2011, 0.1051, 0.6913], ["O", 0.0994, 0.5752, 0.6241], ["O", 0.5551, 0.2028, 0.9612], ["O", 0.0299, 0.7164, 0.9552], ["O", 0.7772, 0.7728, 0.4974], ["O", 0.582, 0.1272, 0.5624], ["O", 0.688, 0.6485, 0.7564], ["O", 0.4287, 0.4603, 0.8776], ["O", 0.6353, 0.0815, 0.471], ["Zr", 0.6756, 0.3897, 0.5481], ["Zr", 0.9824, 0.1575, 0.5595], ["Zr", 0.6191, 0.2547, 0.7285], ["O", 0.1149, 0.143, 0.4828], ["O", 0.2406, 0.5275, 0.55], ["O", 0.6933, 0.8273, 0.8526], ["Zr", 0.1237, 0.3947, 0.6394], ["O", 0.8387, 0.7421, 0.6323], ["Zr", 0.8258, 0.0297, 0.7203], ["O", 0.0123, 0.0203, 0.756], ["O", 0.3777, 0.8749, 0.9852], ["O", 0.5141, 0.4555, 0.5064], ["N", 0.6994, 0.3714, 0.781], ["O", 0.1822, 0.3076, 0.867], ["Zr", 0.1369, 0.8899, 0.724], ["O", 0.9477, 0.3148, 0.7742], ["N", 0.7033, 0.1555, 0.6781], ["Zr", 0.7315, 0.0634, 0.5271], ["N", 0.3104, 0.8879, 0.6937], ["N", 0.8721, 0.3776, 0.9721], ["O", 0.1804, 0.504, 0.7775], ["N", 0.6665, 0.3522, 0.8732], ["Zr", 0.5188, 0.3623, 0.9223], ["O", 0.7434, 0.133, 0.7666], ["Zr", 0.0767, 0.2334, 0.7249], ["O", 0.4029, 0.5523, 0.6298], ["Zr", 0.8071, 0.4351, 0.9058], ["O", 0.4431, 0.2096, 0.8823], ["N", 0.475, 0.3666, 0.6982], ["O", 0.2505, 0.5535, 0.9493], ["Zr", 0.0049, 0.6881, 0.6661], ["N", 0.9598, 0.7886, 0.835], ["O", 0.1731, 0.2538, 0.7859], ["Zr", 0.4138, 0.5337, 0.5622], ["O", 0.3145, 0.2448, 0.5133], ["N", 0.2707, 0.7877, 0.6039], ["O", 0.9463, 0.1399, 0.6871], ["O", 0.454, 0.8385, 0.7947], ["O", 0.7211, 0.3937, 0.6928], ["N", 0.0434, 0.8767, 0.6613], ["Zr", 0.9527, 0.8115, 0.5022], ["N", 0.3505, 0.7347, 0.8722], ["Zr", 0.6757, 0.7181, 0.5856], ["Zr", 0.7329, 0.7527, 0.6948], ["O", 0.4581, 0.9393, 0.4985], ["O", 0.4743, 0.1235, 0.7225], ["O", 0.5478, 0.8226, 0.7127], ["O", 0.8063, 0.8589, 0.7459], ["O", 0.9296, 0.5604, 0.7895], ["N", 0.8288, 0.1081, 0.5947], ["O", 0.9311, 0.3348, 0.866], ["O", 0.0324, 0.1958, 0.9529], ["O", 0.4704, 0.1417, 0.6346], ["Zr", 0.5399, 0.7633, 0.8827], ["N", 0.8299, 0.6035, 0.8808], ["O", 0.9021, 0.4255, 0.4734], ["O", 0.8757, 0.8745, 0.9849], ["O", 0.2748, 0.2757, 0.6155], ["N", 0.0734, 0.6437, 0.4834], ["N", 0.6138, 0.6474, 0.6493], ["Zr", 0.3377, 0.4611, 0.7379], ["O", 0.5434, 0.7284, 0.9487], ["O", 0.431, 0.3166, 0.7911], ["N", 0.5005, 0.6982, 0.5581], ["O", 0.5983, 0.6236, 0.8346], ["O", 0.4219, 0.5434, 0.7915], ["N", 0.2178, 0.3523, 0.6987], ["Zr", 0.4292, 0.9549, 0.7394], ["Zr", 0.8443, 0.2676, 0.6494], ["Zr", 0.0722, 0.3995, 0.8186], ["O", 0.6272, 0.6219, 0.4625], ["Zr", 0.5619, 0.436, 0.8218], ["O", 0.5062, 0.3757, 0.5848], ["Zr", 0.3504, 0.22, 0.678], ["Zr", 0.6366, 0.0448, 0.6254]]}, "structure_after_r2scan": {"lattice_angstrom": [[10.99, 0.0, 0.0], [0.0, 10.99, 0.0], [0.0, 0.0, 30.174]], "sites_fractional": [["Si", 0.0091, 0.0461, 0.4585], ["Si", 0.2403, 0.2222, 0.4644], ["Si", 0.0004, 0.523, 0.4503], ["Si", 0.206, 0.7197, 0.4636], ["Si", 0.5136, 0.0025, 0.4532], ["Si", 0.8117, 0.3004, 0.4616], ["Si", 0.5258, 0.5148, 0.4545], ["Si", 0.7228, 0.7271, 0.4479], ["Ge", 0.1361, 0.3773, 0.4168], ["Si", 0.3752, 0.1255, 0.4135], ["Ge", 0.1196, 0.8789, 0.4169], ["Si", 0.366, 0.6238, 0.4172], ["Ge", 0.6355, 0.3683, 0.4139], ["Si", 0.8848, 0.1491, 0.4097], ["Ge", 0.6183, 0.8718, 0.4055], ["Si", 0.8738, 0.6318, 0.404], ["Si", 0.0103, 0.2603, 0.364], ["Ge", 0.2512, 0.0011, 0.3661], ["Si", 0.0027, 0.7571, 0.3638], ["Ge", 0.2539, 0.5008, 0.3656], ["Si", 0.5011, 0.2486, 0.3665], ["Ge", 0.7555, 0.0075, 0.3654], ["Si", 0.4901, 0.7431, 0.3645], ["Ge", 0.7484, 0.4981, 0.3625], ["Si", 0.1236, 0.1264, 0.3187], ["Si", 0.3764, 0.3736, 0.3187], ["Si", 0.1236, 0.6264, 0.3187], ["Si", 0.3764, 0.8736, 0.3187], ["Si", 0.6236, 0.1264, 0.3187], ["Si", 0.8764, 0.3736, 0.3187], ["Si", 0.6236, 0.6264, 0.3187], ["Si", 0.8764, 0.8736, 0.3187], ["Si", 0.9986, 0.0014, 0.2742], ["Si", 0.2514, 0.2486, 0.2742], ["Si", 0.9986, 0.5014, 0.2742], ["Si", 0.2514, 0.7486, 0.2742], ["Si", 0.4986, 0.0014, 0.2742], ["Si", 0.7514, 0.2486, 0.2742], ["Si", 0.4986, 0.5014, 0.2742], ["Si", 0.7514, 0.7486, 0.2742], ["Ge", 0.1236, 0.3736, 0.2286], ["Si", 0.3764, 0.1264, 0.2286], ["Ge", 0.1236, 0.8736, 0.2286], ["Si", 0.3764, 0.6264, 0.2286], ["Ge", 0.6236, 0.3736, 0.2286], ["Si", 0.8764, 0.1264, 0.2286], ["Ge", 0.6236, 0.8736, 0.2286], ["Si", 0.8764, 0.6264, 0.2286], ["Si", 0.9986, 0.2486, 0.1821], ["Ge", 0.2514, 0.0014, 0.1821], ["Si", 0.9986, 0.7486, 0.1821], ["Ge", 0.2514, 0.5014, 0.1821], ["Si", 0.4986, 0.2486, 0.1821], ["Ge", 0.7514, 0.0014, 0.1821], ["Si", 0.4986, 0.7486, 0.1821], ["Ge", 0.7514, 0.5014, 0.1821], ["Si", 0.1236, 0.1264, 0.1366], ["Si", 0.3764, 0.3736, 0.1366], ["Si", 0.1236, 0.6264, 0.1366], ["Si", 0.3764, 0.8736, 0.1366], ["Si", 0.6236, 0.1264, 0.1366], ["Si", 0.8764, 0.3736, 0.1366], ["Si", 0.6236, 0.6264, 0.1366], ["Si", 0.8764, 0.8736, 0.1366], ["Si", 0.9964, 0.0049, 0.0903], ["Si", 0.244, 0.2527, 0.0908], ["Si", 0.9999, 0.5001, 0.0885], ["Si", 0.2564, 0.7441, 0.0906], ["Si", 0.503, 0.9954, 0.0921], ["Si", 0.7555, 0.2421, 0.0931], ["Si", 0.5016, 0.5018, 0.0921], ["Si", 0.7487, 0.7456, 0.0912], ["Ge", 0.1207, 0.3706, 0.0391], ["Si", 0.3763, 0.1267, 0.0495], ["Ge", 0.1066, 0.8581, 0.0464], ["Si", 0.3836, 0.6247, 0.0436], ["Ge", 0.6199, 0.3592, 0.0511], ["Si", 0.8753, 0.1302, 0.0418], ["Ge", 0.6197, 0.8665, 0.0446], ["Si", 0.864, 0.6189, 0.0432], ["Si", 0.9735, 0.2679, 0.9917], ["Ge", 0.2738, 0.9629, 0.0153], ["Si", 0.9624, 0.7612, 0.9976], ["Ge", 0.2874, 0.4743, 0.998], ["Si", 0.4846, 0.2562, 0.0032], ["Ge", 0.7587, 0.9812, 0.999], ["Si", 0.4798, 0.7679, 0.9954], ["Ge", 0.7549, 0.4584, 0.0001], ["N", 0.1646, 0.0189, 0.8642], ["O", 0.6936, 0.999, 0.9462], ["Zr", 0.2794, 0.5613, 0.8844], ["O", 0.5127, 0.8914, 0.6187], ["Zr", 0.4295, 0.7417, 0.6518], ["Zr", 0.7762, 0.7117, 0.8179], ["N", 0.1056, 0.562, 0.8577], ["O", 0.9953, 0.3016, 0.5986], ["N", 0.1, 0.6985, 0.7229], ["O", 0.2543, 0.7751, 0.512], ["Zr", 0.8573, 0.4488, 0.7365], ["Zr", 0.3057, 0.8968, 0.8403], ["N", 0.975, 0.3716, 0.6845], ["Zr", 0.7924, 0.2268, 0.8231], ["Zr", 0.5098, 0.6826, 0.7649], ["O", 0.7225, 0.5578, 0.5549], ["Zr", 0.0956, 0.6663, 0.7897], ["Zr", 0.0672, 0.1689, 0.8864], ["O", 0.6903, 0.1056, 0.8542], ["Zr", 0.9855, 0.6761, 0.8885], ["O", 0.8624, 0.613, 0.7019], ["Zr", 0.3984, 0.1966, 0.5702], ["Zr", 0.1537, 0.686, 0.5673], ["N", 0.0618, 0.0271, 0.5898], ["N", 0.4011, 0.3653, 0.9773], ["Zr", 0.5809, 0.0715, 0.9015], ["O", 0.3231, 0.0298, 0.5764], ["N", 0.7861, 0.2489, 0.5148], ["O", 0.6618, 0.4691, 0.9491], ["Zr", 0.4001, 0.8617, 0.5545], ["Zr", 0.9099, 0.9185, 0.6108], ["O", 0.4713, 0.934, 0.8823], ["O", 0.7242, 0.9039, 0.5712], ["Zr", 0.3356, 0.2081, 0.8242], ["N", 0.176, 0.8459, 0.7927], ["O", 0.7589, 0.9297, 0.6637], ["O", 0.7189, 0.3626, 0.6088], ["Zr", 0.5748, 0.4565, 0.6476], ["O", 0.9396, 0.1044, 0.8437], ["O", 0.3883, 0.6448, 0.7115], ["N", 0.922, 0.0034, 0.5031], ["Zr", 0.0284, 0.9536, 0.818], ["N", 0.9883, 0.7806, 0.5631], ["Zr", 0.2007, 0.9698, 0.628], ["O", 0.3605, 0.0447, 0.7984], ["O", 0.1976, 0.1075, 0.6834], ["O", 0.099, 0.5735, 0.6229], ["O", 0.5603, 0.2005, 0.9604], ["O", 0.0227, 0.7087, 0.9535], ["O", 0.7725, 0.7759, 0.4959], ["O", 0.5788, 0.1222, 0.5597], ["O", 0.6879, 0.6518, 0.7562], ["O", 0.426, 0.4498, 0.8728], ["O", 0.6346, 0.078, 0.4686], ["Zr", 0.6751, 0.3876, 0.5463], ["Zr", 0.9723, 0.1558, 0.5586], ["Zr", 0.6149, 0.2556, 0.7302], ["O", 0.1172, 0.1391, 0.4793], ["O", 0.2414, 0.5323, 0.5491], ["O", 0.6874, 0.8284, 0.8521], ["Zr", 0.1225, 0.3916, 0.6345], ["O", 0.838, 0.7387, 0.6318], ["Zr", 0.8241, 0.029, 0.7193], ["O", 0.0174, 0.0193, 0.7537], ["O", 0.3755, 0.8743, 0.9842], ["O", 0.5138, 0.4584, 0.505], ["N", 0.713, 0.3706, 0.7794], ["O", 0.1848, 0.2964, 0.8632], ["Zr", 0.1383, 0.8826, 0.7223], ["O", 0.9564, 0.3015, 0.772], ["N", 0.6988, 0.1533, 0.6786], ["Zr", 0.7256, 0.0572, 0.5253], ["N", 0.3103, 0.8912, 0.6934], ["N", 0.876, 0.3731, 0.9698], ["O", 0.198, 0.5043, 0.7796], ["N", 0.6697, 0.344, 0.8716], ["Zr", 0.5183, 0.3554, 0.9184], ["O", 0.7402, 0.1293, 0.7663], ["Zr", 0.0778, 0.2279, 0.7215], ["O", 0.4018, 0.5512, 0.6294], ["Zr", 0.8093, 0.4299, 0.9033], ["O", 0.4439, 0.2008, 0.8835], ["N", 0.4711, 0.3694, 0.6971], ["O", 0.2494, 0.5492, 0.9476], ["Zr", 0.003, 0.6812, 0.6658], ["N", 0.9579, 0.7796, 0.832], ["O", 0.1911, 0.256, 0.7803], ["Zr", 0.4143, 0.5367, 0.5616], ["O", 0.3154, 0.2452, 0.51], ["N", 0.2717, 0.7923, 0.6039], ["O", 0.9435, 0.1347, 0.6846], ["O", 0.4481, 0.8323, 0.793], ["O", 0.7188, 0.39, 0.6917], ["N", 0.0426, 0.8713, 0.6606], ["Zr", 0.9504, 0.8078, 0.5016], ["N", 0.3481, 0.7248, 0.869], ["Zr", 0.6801, 0.7149, 0.5846], ["Zr", 0.733, 0.7509, 0.6945], ["O", 0.4574, 0.9367, 0.4967], ["O", 0.4669, 0.1246, 0.7205], ["O", 0.5509, 0.8222, 0.7123], ["O", 0.8107, 0.8568, 0.7459], ["O", 0.9483, 0.5413, 0.786], ["N", 0.8223, 0.1046, 0.594], ["O", 0.9343, 0.33, 0.8638], ["O", 0.0391, 0.1894, 0.9522], ["O", 0.4722, 0.1516, 0.632], ["Zr", 0.5344, 0.7579, 0.8818], ["N", 0.8258, 0.5981, 0.876], ["O", 0.9005, 0.423, 0.4721], ["O", 0.8763, 0.8741, 0.9843], ["O", 0.2726, 0.2791, 0.6114], ["N", 0.0713, 0.6437, 0.4798], ["N", 0.6143, 0.6471, 0.6482], ["Zr", 0.3251, 0.4797, 0.7276], ["O", 0.536, 0.725, 0.9484], ["O", 0.4759, 0.2842, 0.7935], ["N", 0.5002, 0.7029, 0.5607], ["O", 0.5889, 0.625, 0.8323], ["O", 0.4416, 0.5164, 0.7789], ["N", 0.214, 0.3546, 0.6939], ["Zr", 0.4318, 0.9534, 0.7383], ["Zr", 0.8396, 0.2648, 0.6488], ["Zr", 0.0768, 0.3932, 0.8151], ["O", 0.6254, 0.6231, 0.4605], ["Zr", 0.5738, 0.433, 0.8186], ["O", 0.5058, 0.3773, 0.5829], ["Zr", 0.3531, 0.2236, 0.6759], ["Zr", 0.6343, 0.0452, 0.6248]]}, "definitions": "The barrier for holes is the channel's valence edge less the insulator's, and that for electrons is the insulator's conduction edge less the channel's. By our own rule, the glass's valence edge passes over one filled level for every 20 anions, which in oxides usually puts it 0.2 to 0.7 eV under the highest, and with nitrogen can put it further. Its conduction edge passes over up to as many empty levels that are spread over fewer than ten atoms.", "notes_on_the_results": {"why_null": "On silicon, melts by this potential put the conduction edges of Al₂O₃, AlN and ZrO₂ 0.9 to 1.7 eV below those from internal photoemission. Si₃Ge wasn't compared, but its faces are mostly silicon, so its barriers are left null too where the cations are mostly Al or mostly Zr."}, "run_times": ["r²SCAN and HSE06 on the channel's crystal in our DFT code (8 atoms): 120 s on 16 vCPUs (Intel Xeon).", "melt, quench and vibrations of the glass with PET-MAD, 6 runs (104 atoms): 971 to 1,063 s each on 4 vCPUs (Intel Xeon).", "r²SCAN relaxation of the glass in our DFT code, 6 runs (104 atoms): 170 to 737 s each on 16 vCPUs (AMD EPYC, Intel Xeon).", "levels of the glass in our DFT code, once with HSE06 and twice with dielectric-dependent PBE0, 6 runs (104 atoms): 196 to 288 s each on 16 vCPUs (AMD EPYC).", "melt and quench of the insulator on the channel with PET-MAD, 10 runs (217 atoms): 810 to 1,331 s each on 16 vCPUs (AMD EPYC, Intel Xeon).", "r²SCAN relaxation of the stack in our DFT code, 10 runs (217 atoms): 158 to 389 s each on 16 vCPUs (AMD EPYC, Intel Xeon)."]}